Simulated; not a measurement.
{"step": "ZnCl* + H* → Zn* + HCl*", "face": "W(110)", "about": "Part of a network of reactions for the thermal atomic layer deposition of W on itself. The slab was cut from the crystal at rev-vdW-DF2's lattice (a = 3.172 Å), and is 6.7 Å thick, with its lowest 50% of atoms held. In rev-vdW-DF2's tests of this slab with Cl, CO and an adatom, a finer k-mesh than the energies' moved an energy of adsorption by up to 0.04 eV (2.1%), a wider cell (where the site was the same) by 0.010 eV (0.5%), and more held layers by 0.02 eV (0.8%), where the percentages are of those energies' mean size.", "method": "Plane-wave PAW DFT in our DFT code. rev-vdW-DF2 made the structures and vibrations, from starts that learned potentials proposed, and r²SCAN+rVV10, optB88-vdW and RPBE are single points on those structures. optB88-vdW is close kin to rev-vdW-DF2, so their agreement shows little, and RPBE has no dispersion, so it binds large fragments too weakly. A star marks what is adsorbed. Each fragment is alone in its cell on a clean face, where a film that grows is crowded and rough. Energies are electronic, with no zero-point energy unless they say so. The slab is W64, with its lowest 32 atoms held, in a cell of 1.14 nm² by 27.5 Å, with a dipole correction. Its k-mesh is 3×3 for structures and 3×3 for energies, which are extrapolated from a Gaussian smearing of 0.2 eV. Each energy had a search for lower electronic states. rev-vdW-DF2's also tested for a magnet, and the other methods have spin only where it found one. Wavenumbers are with the slab held still, so by the reduced mass the stretch of a bond to one of its atoms is too low, by up to about half where that atom is much the lighter. Reactants and products are each at their lowest found, and apart, from runs that aren't among those timed here. Atoms count as bonded within 1.22 times the sum of their covalent radii plus 0.1 Å, and hollows of different stacking aren't told apart.", "search": "The learned potential PET-MAD began 36 scans and 80 guesses with the bonds half made, and refined the lowest. DFT tried 1 of the lowest paths, and a lower one may exist. Moves between sites and conformers are taken to be faster than the step. One calculator jumped between all these structures, which is the likely cause of any warning on its trajectory's energy.", "known_errors": ["Against 15 barriers of small molecules on Ru, Rh, Ir and NiAl, derived from measurements (three are those of functionals that match molecular beams, one of them RPBE), the mean absolute error was 0.41 eV (46% of the mean size) in rev-vdW-DF2, 0.50 (55%) in r²SCAN+rVV10, 0.35 (39%) in optB88-vdW and 0.16 (18%) in RPBE. On average rev-vdW-DF2 put the 7 from the gas 0.56 eV (77%) too low, the 5 splittings on the surface 0.29 eV (31%) too low and the 3 recombinations 0.28 eV (22%) too high. In rev-vdW-DF2, 29 differences between them of over 0.2 eV (0.87 on average) were 58% off, and 86% had the right sign. So rev-vdW-DF2 missed our pass mark (0.2 eV and 25%, with differences under 50% off and 85% right in sign). RPBE met it. Trends between faces are barely tested. No measured case had a halogen, a precursor or a large ligand, or was on Mo or a silicide.", "In all 26 whole reactions that were checked against tabulated enthalpies (of metal halides, carbonyls and RuO₄), all four methods put the way from the gaseous precursor to the film too far uphill, by a mean 1.6 to 1.9 eV a molecule (47% to 57% of the mean size). Their spread doesn't show this error, and how it's shared among the steps is unknown.", "A random 162 steps were searched again on PET-MAD alone, about three times as hard and from another seed. In rev-vdW-DF2 its top was over 0.1 eV lower (about 14% of a typical barrier) in 24, and that much higher in 11. Only 10 of the lower ones were converged saddles that lead to the products, and those were at most 0.5 eV lower.", "As a test of the program alone, VASP made r²SCAN+rVV10 single points on the same structures for 1099 steps of smaller fragments without spin. Its barriers differed from our DFT code's by a mean 0.004 eV (0.6% of their mean size), and by at most 0.03."], "outcome": "In DFT a rough band between a minimum of the reactants and one of the products showed no saddle above both, so the top is the highest minimum on it.", "top_above_the_reactants_eV": {"rev-vdW-DF2": 2.16, "r²SCAN+rVV10": 2.44, "optB88-vdW": 2.16, "RPBE": 1.67, "range": "0.77 eV, 37% of their mean size (0.28 eV without RPBE)"}, "reaction_energy_eV": {"rev-vdW-DF2": 1.85, "r²SCAN+rVV10": 2.05, "optB88-vdW": 1.85, "RPBE": 1.75, "range": "0.30 eV, 16% of their mean size (0.20 eV without RPBE)", "signs": "agree"}, "rates": {"about": "By transition-state theory, at kT/h over the highest in free energy of the top and the two sides, with no tunnelling, diffusion or count of equivalent paths. Where two fragments meet, a constant is per site, and is to be multiplied by both coverages. The adsorbate's atoms vibrate harmonically on a rigid slab, with imaginary modes and those under 50 cm⁻¹ raised to that, which understates the entropy of what is loosely bound.", "°C": [200, 300, 400], "forward": {"rev-vdW-DF2_zero_point_change_to_the_top_eV": 0.0, "rev-vdW-DF2_prefactor_over_the_top_at_300_°C_per_s": "2.6e+15", "log10_rate_constant_per_s": {"rev-vdW-DF2": [-7.8, -3.6, -0.6], "r²SCAN+rVV10": [-10.7, -6.0, -2.7], "optB88-vdW": [-7.8, -3.6, -0.6], "RPBE": [-4.7, -1.3, 1.2], "range": [6.0, 4.7, 3.9], "range_without_RPBE": [2.9, 2.4, 2.1]}}, "backward": {"rev-vdW-DF2_zero_point_change_to_the_top_eV": -0.01, "rev-vdW-DF2_prefactor_over_the_top_at_300_°C_per_s": "1.7e+14", "log10_rate_constant_per_s": {"rev-vdW-DF2": [10.9, 11.6, 12.1], "r²SCAN+rVV10": [10.1, 10.9, 11.5], "optB88-vdW": [11.0, 11.6, 12.1], "RPBE": [13.0, 13.1, 13.1], "range": [2.9, 2.2, 1.6], "range_without_RPBE": [0.9, 0.7, 0.6]}}}, "in_rev-vdW-DF2": {"apart": {"ZnCl*": "Zn to 3 W; Cl to 1 W", "H*": "H to 3 W", "Zn*": "Zn to 4 W", "HCl*": "Cl to 1 W"}, "along_the_path": {"before": {"eV_against_the_top_on_the_structures_mesh": -1.85, "parting_Zn1–Cl2_Å": 2.12, "forming_Cl2–H3_Å": 4.41, "bonded": "Zn to 3 W; H to 2 W"}, "top": {"eV_against_the_top_on_the_structures_mesh": 0.0, "parting_Zn1–Cl2_Å": 4.71, "forming_Cl2–H3_Å": 1.29, "bonded": "Zn to 4 W"}, "after": {"eV_against_the_top_on_the_structures_mesh": 0.0, "parting_Zn1–Cl2_Å": 4.71, "forming_Cl2–H3_Å": 1.29, "bonded": "Zn to 4 W"}}, "at_the_top": {"bonds_to_the_slab_Å": {"Zn1–W(s)": [2.62, 2.62, 2.98, 3.0]}, "own_bonds_Å": {"Cl2–H3": 1.29}, "bader_charge_e": -0.02, "bader_charges_e": {"Zn1": -0.01, "Cl2": -0.28, "H3": 0.27}, "work_function_eV": {"clean": 5.02, "with_it": 4.43}, "d_band_centre_of_the_bonded_atoms_when_clean_eV": 0.0, "largest_move_of_a_slab_atom_Å": 0.05, "wavenumbers_cm-1": "18i 6 7 35 60 87 106 157 2859", "structure_Å": "Zn1 0.00 0.00 2.03; Cl2 -1.72 1.13 6.26; H3 -1.53 1.02 7.53; W(s) 0.96 1.33 -0.01; W(s) 1.83 -1.29 0.04; W(s) -1.81 1.28 0.04; W(s) -0.94 -1.34 -0.01"}}, "notes": ["In RPBE the top lies below the reactants or the products, so the barrier is only the rise to the higher of those."], "run_times": ["a search for a fragment's poses with the learned potential PET-MAD (66 atoms): 94 s on 16 vCPUs (AMD EPYC).", "a search for a step's saddles with the learned potential PET-MAD (67 atoms): 1,409 s on 16 vCPUs (Intel Xeon).", "rev-vdW-DF2 search for a saddle and its ends in our DFT code, with the learned potential PET-MAD choosing the steps (67 atoms): 5,856 s on 16 vCPUs (Intel Xeon).", "rev-vdW-DF2 relaxation of a slab in our DFT code (64 atoms): 78 s on 16 vCPUs (Intel Xeon).", "rev-vdW-DF2 single point on a slab in our DFT code, with a search for lower electronic states, 3 runs (64 to 67 atoms): 57 to 560 s each on 16 vCPUs (AMD EPYC, Intel Xeon).", "r²SCAN+rVV10 single point on a slab in our DFT code, with a search for lower electronic states, 2 runs (64 to 67 atoms): 232 to 341 s each on 16 vCPUs (Intel Xeon).", "optB88-vdW single point on a slab in our DFT code, with a search for lower electronic states, 2 runs (64 to 67 atoms): 48 to 99 s each on 16 vCPUs (AMD EPYC).", "RPBE single point on a slab in our DFT code, with a search for lower electronic states, 2 runs (64 to 67 atoms): 58 to 156 s each on 16 vCPUs (Intel Xeon).", "rev-vdW-DF2 force constants of an adsorbate by finite differences in our DFT code (67 atoms): 659 s on 16 vCPUs (AMD EPYC)."]}